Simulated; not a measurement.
{"formula": "Sc6MgPt5", "space_group": "Immm", "property": "orbital make-up of the electronic states", "method": {"name": "r²SCAN, with Löwdin's projections of the states", "program": "our DFT code", "known_error": "In our tests on 61 crystals, our DFT code and VASP agreed within 0.05 eV on a centre and 1 point on a share nine times in ten, but another choice of orbitals often changes a share by 10 to 60% of itself, and typically moves a centre by 0.1 eV, or by 0.3 for an early metal's d and 0.7 for a metal's p."}, "notes": ["Our DFT code projects the states on free atoms' orbitals, made orthogonal by Löwdin's method, and our own script averages over energy, so counts and shares are approximate.", "A shell's centre is the mean energy of the middle 80% of its filled states, over all its element's atoms, and its marks are the means around their 10% and 90% points. Its count includes its share of the bonds, so a formally empty shell has one too.", "Energies are from the Fermi level, and states are counted down to −12 eV, or −17 for Sc 3d. A shell may have gaps between its marks, so its centre is a mean and needn't be a level. Weight in a distant band can pull a mark far out, and the centre too.", "Densities of states are of both spins, and are converged to about 5%, except beside narrow peaks and in dips. Those at the Fermi level are averaged over about 0.1 eV, so beside a steep edge they take in its tail.", "The rest of the states lies in shells that aren't named, such as most elements' outer s, or in no orbital, as between the atoms. Most metals' empty p shells aren't projected on, so their neighbours' counts and shares take in part of that weight.", "The d shell of Sc is wide enough to take in part of the neighbours' states, so its weight in the filled states and at the Fermi level can be too high.", "These states are calculated without spin–orbit coupling, which would split Pt 5d."], "structure": {"cell": {"a": 4.639, "b": 6.68, "c": 14.114}, "sites": [["Sc", "4g", 0, 0.2669, 0], ["Sc", "8l", 0, 0.2413, 0.3289], ["Mg", "2b", 0, 0.5, 0.5], ["Pt", "2c", 0.5, 0.5, 0], ["Pt", "4i", 0, 0, 0.1482], ["Pt", "4j", 0.5, 0, 0.3228]], "relaxed_in": "r²SCAN", "starting_structure": "a calculated one from the Alexandria database"}, "values": {"filled_shells": {"Sc 3d": {"electrons_per_atom": 1.9, "centre_eV": -2.62, "lower_mark_eV": -4.9, "upper_mark_eV": -0.3}, "Pt 5d": {"electrons_per_atom": 9.0, "centre_eV": -3.75, "lower_mark_eV": -4.8, "upper_mark_eV": -2.5}}, "states_at_the_fermi_level_per_eV_per_atom": 0.65, "mean_states_per_eV_per_atom_in_ranges_from_the_fermi_level": {"−1.5 to 0 eV": 0.46, "−0.3 to 0 eV": 0.67, "0 to 0.3 eV": 0.5, "0 to 1.5 eV": 0.94}, "shares_at_the_fermi_level_percent": {"Sc 3d": 52, "Pt 5d": 15, "the rest": 33}, "states_at_the_fermi_level_per_eV_per_atom_of_its_element": {"Sc 3d": 0.67, "Pt 5d": 0.24}}, "ground_state": {"method": "r²SCAN", "program": "our DFT code", "energy_above_hull_meV_per_atom": 29, "magnetic_order": "none"}, "notes_on_the_results": {"notes": ["Within 1.5 eV of the Fermi level the density of states, per eV and atom and averaged over about 0.1 eV, is highest (1.56) at +1.25 eV. Within 1.5 eV of the Fermi level it is lowest (0.24) at −1.30 eV."]}, "run_times": {"this_property": ["Our DFT code, r²SCAN single point with density of states (12 atoms, 8×8×8 k-mesh, 15×15×15 k-mesh for the density of states): 55 s on 16 vCPUs (AMD EPYC)."]}}